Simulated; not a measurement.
{"formula": "Cu2HgGeTe2S2", "space_group": "Fmm2", "property": "surface energy and work function", "of": {"face": "(1 1 3)", "terminations": ["Te, with Cu at 0.44 Å beneath it as cut", "Ge, with CuS at 0.43 Å beneath it as cut"]}, "method": {"name": "r²SCAN on a slab", "program": "dft", "known_error": "In our r²SCAN tests, work functions were 0.2 eV too low on average and up to 0.7 (37 faces of 16 crystals), and five elements' mean surface energies within 21% of measurement; compounds' are untested."}, "notes": ["The surface stress is rough: in our test on one face of a metal, it went from 0.8 to 1.9 N/m with the mesh and the thickness.", "The slab's two sides differ, so its energy and stress are their means, and any pair of numbers is in the order of the terminations.", "The slab is bare and stoichiometric. A learned potential (PET-OMat) chose its cut and starting positions, from which r²SCAN relaxed it, with its middle held. A reconstruction may have been missed, and no other thickness was tried.", "The values leave out spin–orbit coupling.", "The remaining notes are on the crystal's structure and ground state.", "r²SCAN puts Cu's and Ag's filled d levels too high, so such a compound's gap is typically 0.6 to 1.1 eV too narrow, and can close."], "caution": "Some of these results are doubtful; see the notes after them.", "values": {"mean_surface_energy_J_per_m2": 0.3, "work_function_eV": [4.84, 4.39], "mean_tensile_surface_stress_averaged_over_directions_N_per_m": 1.0, "outer_atoms_move_out_from_slab_middle_A": [{"Te": -0.06}, {"Ge": -1.01}]}, "structure": {"cell": {"a": 8.285, "b": 8.332, "c": 11.199}, "sites": [["Cu", "8b", 0.25, 0.25, 0], ["Hg", "4a", 0, 0, 0.2197], ["Ge", "4a", 0, 0, 0.7109], ["Te", "8c", 0, 0.2322, 0.8642], ["S", "8d", 0.2231, 0, 0.5901]], "relaxed_in": "r²SCAN", "starting_structure": "a calculated one from the Open Quantum Materials Database", "slab": {"atoms": 32, "thickness_A": 12.6, "surface_cell": {"a": 5.88, "b": 10.86, "gamma": 74.0}}}, "ground_state": {"method": "r²SCAN", "program": "dft", "energy_above_hull_meV_per_atom": 81, "magnetic_order": "none"}, "notes_on_the_results": {"notes": ["Relaxing forms new Te–Te bonds of 2.87 Å.", "It moves Ge atoms by up to 1.4 Å, so the values are of a face that has rearranged, and may no longer end as it was cut.", "The atoms of so soft a crystal can stay where the learned potential left them, with forces under the limit, so the outer atoms' moves are unsure.", "The cut breaks 3.3 Ge–Te (2.59 Å), 1.6 Cu–S (2.33 Å), 1.6 Cu–Te (2.57 Å), 1.6 Hg–S (2.71 Å) and 1.6 Hg–Te (2.76 Å) bonds per nm², for the two new faces together.", "Another cut of this face gives 0.3 J/m², as the mean of its two sides."]}, "run_times": {"this_property": ["The learned potential PET-OMat, first guess at the structure, which DFT may not use (8 atoms): 13 s on 4 vCPUs (AMD EPYC).", "The learned potential PET-OMat, screening and relaxations of candidate slabs, 3 runs (at most 112 atoms): from 63 s (1 face) to 4.0 min (13 faces) on 16 vCPUs (Intel Xeon), summing to 6.2 min.", "r²SCAN relaxation in a fixed cell, 5 runs (cell with vacuum): from 58 s (32 atoms, 28 k-points, 6 steps) to 4.3 min (24 atoms, 42 k-points, 8 steps) on 16 vCPUs, summing to 11 min.", "r²SCAN single point, 9 runs: from 27 s (8 atoms, 1,040 k-points) to 3.6 min (48 atoms, 40 k-points, cell with vacuum) on 16 vCPUs, summing to 16 min.", "r²SCAN single point with band energies, 3 runs (cell with vacuum): from 2.3 min (32 atoms, 50 k-points, bands at 22 k-points) to 4.5 min (48 atoms, 40 k-points, bands at 17 k-points) on 16 vCPUs (Intel Xeon), summing to 9.4 min.", "Together these used 11 vCPU-hours.", "These runs were for 5 cuts of its faces together."]}}